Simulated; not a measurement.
{"formula": "NdAgAs2", "space_group": "Pnma", "property": "electric field gradients and quadrupole couplings", "method": {"name": "r²SCAN", "program": "our DFT code", "known_error": "In our tests on 74 crystals, 83 quadrupole couplings of various elements lay typically 10% from the measured ones, and within 25% four times in five, though small ones can be far off."}, "notes": ["The gradients are for atoms at rest. Vzz is the tensor's principal value of largest size. A coupling is the size of eQVzz/h, for the isotope's tabulated quadrupole moment Q (Stone, IAEA, INDC(NDS)-0833, 2021). A site's number counts its element's sites in the structure's order.", "In our tests on five metals of lanthanides with 4f in the core, each relaxed in both codes, our DFT code's and VASP's gradients at atoms other than the lanthanide and Pt differed by up to a quarter, and small ones and their asymmetries by more.", "Any hyperfine field from the 4f moments of Nd is left out.", "The remaining notes are on the crystal's structure and ground state.", "Nd is calculated as trivalent, with its 4f electrons held in the core, so their moment and levels are left out. Its PAW file is pslibrary's, regenerated with an added f projector that was set by agreement with VASP."], "caution": "Some of these results are doubtful; see the notes after them.", "structure": {"cell": {"a": 21.362, "b": 4.027, "c": 4.076}, "sites": [["Nd", "4c", 0.115, 0.25, 0.2255], ["Ag", "4c", 0.2501, 0.25, 0.724], ["As", "4c", 0.0019, 0.25, 0.6982], ["As", "4c", 0.3383, 0.25, 0.2248]], "relaxed_in": "r²SCAN", "starting_structure": "a calculated one from the Materials Project"}, "values": {"sites": {"Nd": {"Vzz_1e21_V_per_m2": null}, "Ag": {"Vzz_1e21_V_per_m2": 0.13, "asymmetry": 0.28}, "As1": {"Vzz_1e21_V_per_m2": -31.0, "asymmetry": 0.33, "Vzz_axis": "along a", "isotope": "75As", "quadrupole_coupling_size_MHz": 233, "highest_NQR_line_MHz": 119}, "As2": {"Vzz_1e21_V_per_m2": 11.3, "asymmetry": 0.04, "Vzz_axis": "along a", "isotope": "75As", "quadrupole_coupling_size_MHz": 84.7, "highest_NQR_line_MHz": 42.4}}}, "ground_state": {"method": "r²SCAN", "program": "our DFT code", "energy_above_hull_meV_per_atom": 0, "magnetic_order_without_4f_moments": "none"}, "notes_on_the_results": {"notes": ["In 10²¹ V/m², Vzz comes out as +6.3 (asymmetry 0.30) at Nd. That isn't given as a value, since the 4f electrons are frozen as a round shell, which leaves out their own gradient.", "By Löwdin's projections, As1's p orbital along the axis of Vzz holds 1.45 electrons, and the two across it 1.00 each on average; As2's p orbital along the axis of Vzz holds 1.31 electrons, and the two across it 1.37 each on average. These counts move charge from anions to cations, so they compare only between sites with like neighbours, and to about 0.03 electron. In our tests such counts followed large changes of a gradient, but not always those of about 10%.", "At Ag, a coarser mesh of k-points may change the gradient by up to a quarter, or by 0.04 × 10²¹ V/m² where it is small."]}, "run_times": {"this_property": ["Our DFT code, r²SCAN single point with electric field gradients, 2 runs (16 atoms): 21 s (264 k-points) and 25 s (512 k-points) on 16 vCPUs (AMD EPYC).", "Our DFT code, r²SCAN single point (16 atoms, 264 k-points): 28 s on 16 vCPUs (AMD EPYC).", "Together these used 20 vCPU-minutes."]}}